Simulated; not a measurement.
{"formula": "AlWO4", "space_group": "P2_1/c", "property": "effective masses", "method": {"name": "r²SCAN+U without spin–orbit coupling or phonons, as the bare bands' conductivity masses, averaged over each edge's carriers at 300 K", "program": "Our DFT code and BoltzTraP2 26.3.1"}, "notes": ["A carrier's mass is the harmonic mean over directions.", "The distance to the next band is the least at one k-point, among the states within 0.1 eV of the edge.", "Spin–orbit coupling on its heavy atoms can change the masses markedly.", "The moments are held in their order, which a real crystal may have lost at 300 K. Another order, even of nearly the same energy, can halve or double a heavy mass.", "Values are capped at 50 mₑ. A heavier mass is only rough, and the interpolation's noise can make it far too light.", "These masses can depend strongly on the U, and with the same U two codes differed by a quarter in one of our tests. Real carriers in such a crystal may hop as small polarons, which are left out.", "The remaining notes are on the crystal's structure and ground state.", "The gap in r²SCAN+U may be too narrow, but a U on Mo or W can also open a gap in a crystal that is really a metal.", "The magnetic orders were compared without spin–orbit coupling, which is strong on W, and can change which is lowest.", "r²SCAN+U can choose the wrong magnetic order, or give one to a crystal that really has none.", "A U can give moments to a compound with one d electron that really has none, as it does the metal SrVO₃, and VO₂, whose ions really pair."], "caution": "Some of these results are doubtful; see the notes after them.", "structure": {"cell": {"a": 5.405, "b": 4.499, "c": 5.431, "beta": 112.84}, "sites": [["Al", "2a", 0, 0, 0], ["W", "2d", 0.5, 0, 0.5], ["O", "4e", 0.1468, 0.197, 0.3392], ["O", "4e", 0.3404, 0.6929, 0.64]], "relaxed_in": "r²SCAN+U (U = 3 eV on W)", "starting_structure": "a calculated one from the Alexandria database"}, "values": {"electron_mass_mₑ": 0.94, "electron_masses_by_direction_mₑ": {"along c": 0.42, "along b": 1.2, "normal to the bc plane": "over 50"}, "electron_density_of_states_mass_mₑ": 1.9, "effective_density_of_conduction_states_at_300_K_per_cm3": 6.4e+19, "distance_to_the_next_conduction_band_of_its_spin_eV": 0.59, "hole_mass_mₑ": 7.1, "hole_masses_by_direction_mₑ": {"along b": 4.5, "at 4° from c": 5.7, "at 4° from the normal to the bc plane": 38}, "hole_density_of_states_mass_mₑ": 13, "effective_density_of_valence_states_at_300_K_per_cm3": 1.2e+21, "distance_to_the_next_valence_band_of_its_spin_eV": 0.07}, "ground_state": {"method": "r²SCAN+U", "program": "our DFT code", "energy_above_hull_meV_per_atom": 51, "magnetic_order": "antiferromagnetic"}, "repeats": [{"of": "a calculation of effective masses", "report": ["Carrier masses, on the structure that our DFT code relaxed, by BoltzTraP2 on VASP's bands in r²SCAN+U without spin–orbit coupling, whose gap is 0.77 eV. They are averaged over the carriers in all of a band edge's valleys at 300 K, with one relaxation time.", "Electrons: 0.44 mₑ along c, 1.28 along b and 180 normal to the bc plane, with a harmonic mean of 0.99. Their density-of-states mass, with all bands and valleys, is 1.91 mₑ. At the edge's own wavevector, the next band of its spin lies 0.51 eV higher. Among the states within 0.1 eV of the edge, that vertical distance falls to about 0.50 eV.", "Holes: 4.26 mₑ along b, 5.69 at 2° from c and 58 at 2° from the normal to the bc plane, with a harmonic mean of 7.02. Their density-of-states mass, with all bands and valleys, is 13.8 mₑ. At the edge's own wavevector, the next band of its spin lies 0.41 eV lower. Among the states within 0.1 eV of the edge, that vertical distance falls to about 0.02 eV.", "A mass over 50 mₑ is only rough, and the interpolation's noise can make it far too light.", "The magnetic cell is twice as large as the crystal's primitive cell. That folds the bands, so the next band can be the same one, brought from another wavevector.", "Each run chooses its own uniform k-mesh, which here has 216 points, so part of any difference from another run may be the mesh's.", "These masses can depend strongly on the U, and with the same U two codes differed by a quarter in one of our tests. Real carriers in such a crystal may hop as small polarons, which are left out.", "VASP can't search for the lowest filling of the d orbitals, so it was started from the one that our DFT code found, and kept that."], "run_times": {"this_calculation": ["Our DFT code, r²SCAN+U single point, 3 runs (24 atoms, spin-polarised): from 7 s (50 k-points) to 14 s (168 k-points) on 16 vCPUs (AMD EPYC), summing to 30 s.", "Our DFT code, r²SCAN+U single point, 2 runs (24 atoms, 24 k-points, spin-polarised, light settings): 12 s each on 4 vCPUs (AMD EPYC).", "Our DFT code, r²SCAN+U search for the lowest filling of the orbitals, 2 runs (24 atoms, 12 k-points, spin-polarised, light settings): 13 to 86 s each on 4 vCPUs (AMD EPYC).", "BoltzTraP2, band interpolation and Boltzmann transport (24 atoms, 6 bands, 639 irreducible k-points): 26 s on 4 vCPUs (Intel Xeon)."]}}], "notes_on_the_results": {"notes": ["Electrons: 0.42 mₑ along c, 1.20 along b and 240 normal to the bc plane, with a harmonic mean of 0.94. Their density-of-states mass, with all bands and valleys, is 1.87 mₑ. At the edge's own wavevector, the next band of its spin lies 0.60 eV higher. Among the states within 0.1 eV of the edge, that vertical distance falls to about 0.59 eV.", "The magnetic cell is twice as large as the crystal's primitive cell. That folds the bands, so the next band can be the same one, brought from another wavevector.", "The remaining notes are on the crystal's structure and ground state.", "The crystal lies 51 meV per atom above another structure of this formula, a measured one (COD 1544388) in space group C2/m."], "on_the_method": {"known_error": "We have no test on magnets or on bands as narrow as its holes', whose masses depend strongly on the functional and the U, and whose real carriers often hop as small polarons."}}, "run_times": {"this_property": ["Our DFT code, r²SCAN+U single point with band energies, 7 runs (24 atoms, 168 k-points, spin-polarised): from 13 s (bands at 2 k-points) to 50 s (bands at 320 k-points) on 16 vCPUs, summing to 3.6 min.", "BoltzTraP2, band interpolation and Boltzmann transport (24 atoms, 6 bands, 631 irreducible k-points): 26 s on 4 vCPUs (Intel Xeon).", "Together these used 60 vCPU-minutes."]}}